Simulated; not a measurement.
{"formula": "CaSn", "space_group": "Cmcm", "property": "surface energy and work function", "of": {"face": "(0 1 0)", "termination": "Ca, with Sn at 0.57 Å beneath it as cut"}, "method": {"name": "r²SCAN on a slab", "program": "dft", "known_error": "In our r²SCAN tests, work functions were 0.2 eV too low on average and up to 0.7 (37 faces of 16 crystals), and five elements' mean surface energies within 21% of measurement; compounds' are untested."}, "notes": ["The surface stress is rough: in our test on one face of a metal, it went from 0.8 to 1.9 N/m with the mesh and the thickness.", "The cut breaks 9.5 Ca–Sn (3.25 Å) bonds per nm², for the two new faces together.", "The slab is bare and stoichiometric. A learned potential (PET-OMat) chose its cut and starting positions, from which r²SCAN relaxed it. A reconstruction may have been missed, and no other thickness was tried.", "The values leave out spin–orbit coupling."], "structure": {"cell": {"a": 4.818, "b": 11.522, "c": 4.37}, "sites": [["Ca", "4c", 0, 0.1335, 0.25], ["Sn", "4c", 0, 0.4155, 0.25]], "relaxed_in": "r²SCAN", "starting_structure": "a calculated one from the Materials Project", "slab": {"atoms": 12, "thickness_A": 17.3, "surface_cell": {"a": 4.37, "b": 4.82, "gamma": 90.0}}}, "values": {"surface_energy_J_per_m2": 0.44, "work_function_eV": 2.42, "tensile_surface_stress_averaged_over_directions_N_per_m": 0.5, "outer_atoms_move_out_from_slab_middle_A": {"Ca": -0.13}}, "ground_state": {"method": "r²SCAN", "program": "dft", "energy_above_hull_meV_per_atom": 0, "magnetic_order": "none"}, "run_times": {"this_property": ["The learned potential PET-OMat, first guess at the structure, which DFT may not use (4 atoms): 7 s on 4 vCPUs (AMD EPYC).", "The learned potential PET-OMat, screening and relaxations of candidate slabs, 3 runs (at most 112 atoms): from 24 s (1 face) to 82 s (13 faces) on 16 vCPUs (AMD EPYC), summing to 2.2 min.", "r²SCAN relaxation in a fixed cell, 4 runs (cell with vacuum): from 13 s (12 atoms, 72 k-points, 4 steps) to 82 s (32 atoms, 24 k-points, 5 steps) on 16 vCPUs (AMD EPYC), summing to 2.4 min.", "r²SCAN single point, 5 runs: from 16 s (12 atoms, 156 k-points, cell with vacuum) to 78 s (32 atoms, 54 k-points, cell with vacuum) on 16 vCPUs (AMD EPYC), summing to 2.6 min.", "r²SCAN single point, 3 runs (4 atoms): from 20 s (2,160 k-points) to 29 s (1,755 k-points) on 4 vCPUs (AMD EPYC), summing to 74 s.", "Together these used 2.0 vCPU-hours.", "These runs were for 4 cuts of its faces together."]}}